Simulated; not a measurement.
{"formula": "PtSnTe", "space_group": "P2_13", "property": "electronic permittivity and Born charges", "method": {"name": "HSE06 perturbation theory, with the ions held, on the structure from r²SCAN", "program": "dft", "known_error": "In our tests of HSE06 on 19 crystals without moments, the electronic permittivity was typically 2% from the measured one, and at worst 35% too low."}, "notes": ["The structure's stability wasn't tested in HSE06.", "The values leave out spin–orbit coupling."], "caution": "Some of these results are doubtful; see the notes after them.", "structure": {"cell": {"a": 6.544}, "sites": [["Pt", "4a", 0.2533, 0.2533, 0.2533], ["Sn", "4a", 0.8761, 0.8761, 0.8761], ["Te", "4a", 0.6231, 0.6231, 0.6231]], "relaxed_in": "r²SCAN", "starting_structure": "a calculated one from the Materials Project"}, "values": {"electronic_permittivity": null, "refractive_index": null, "principal_refractive_indices": null, "birefringence": null, "reflectance_below_the_gap": null, "electronic_polarisability_Å3_per_formula_unit": null, "electronic_permittivity_tensor": null, "born_charges_e": null}, "ground_state": {"method": "r²SCAN", "program": "dft", "energy_above_hull_meV_per_atom": 14, "magnetic_order": "none"}, "notes_on_the_results": {"notes": ["The numbers that follow are only as calculated, and are too unsure to count as results. The response to a field didn't converge with the k-points of our usual mesh, and no finer one was run. The DFT code puts the error of ε∞ at 4.5.", "Electronic permittivity ε∞, with the ions held: 26.17. Well below the gap and above the vibrations, the mean gives a refractive index of 5.116.", "Born charges in e, as means over directions: Pt −3.76 (principal values −5.14, −3.07 and −3.07), Sn +4.32, Te −0.56 (principal values −0.97, −0.97 and +0.25).", "Where the gap without exact exchange is narrow or closed, as it is here, HSE06's electronic permittivity can be far off.", "The remaining notes are on the crystal's structure and ground state.", "The crystal lies 14 meV per atom above another structure of this formula, one built by analogy in space group Pbca.", "Without spin–orbit coupling, a narrow gap in r²SCAN of a compound of Sb, Te, Hg or Tl can be too wide as well as too narrow."]}, "run_times": {"this_property": ["HSE06 single point (12 atoms, 32 k-points): 53 s on 16 vCPUs (Intel Xeon).", "HSE06 DFPT permittivity and Born charges with their ground state (12 atoms, 32 k-points, 144-point k-mesh for the field's response in a reduced basis, 2×2×2 k-mesh for the exact exchange in that response): 33 min on 32 vCPUs (Intel Xeon).", "Together these used 18 vCPU-hours."]}}